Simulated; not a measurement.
{"formula": "Fe5Co3", "space_group": "Cmmm", "property": "Bader charges", "method": {"name": "r²SCAN, with Bader's analysis of the density", "program": "our DFT code", "known_error": "In our tests on over 100 crystals, our DFT code's and VASP's mean charges of an element differed by 0.01 e in the median, and by about 0.3 e at most, in perchlorates, where our DFT code's match a calculation with all the electrons."}, "notes": ["Sites are numbered by element in the order of the structure's list, and are given only where an element's atoms differ by 0.05 e or more.", "A Bader charge is not an oxidation state: in a salt it's usually smaller, and in an alloy it also counts how the atoms share the space.", "Our own script averages the atoms' charges, and gives any maximum of the density on a bond between two like atoms of a non-metal or metalloid to those atoms.", "Electrons between the atoms, as in an electride, count as an atom's unless the density has a maximum there.", "The remaining notes are on the crystal's structure and ground state.", "r²SCAN can give a metal moments that are too large, or that the real one lacks, and can choose the wrong order."], "values": {"mean_charges_e": {"Fe": 0.16, "Co": -0.26}, "charges_of_unlike_sites_e": {"Fe1": -0.03, "Fe2": 0.2, "Fe3": 0.2}, "mean_basin_volumes_Å3": {"Fe": 11.1, "Co": 11.9}}, "structure": {"cell": {"a": 5.671, "b": 8.023, "c": 4.01}, "sites": [["Fe", "2a", 0, 0, 0], ["Fe", "4e", 0.25, 0.25, 0], ["Fe", "4h", 0.2509, 0, 0.5], ["Co", "2b", 0.5, 0, 0], ["Co", "4j", 0, 0.2501, 0.5]], "relaxed_in": "r²SCAN", "starting_structure": "a calculated one from the Alexandria database"}, "ground_state": {"method": "r²SCAN", "program": "our DFT code", "energy_above_hull_meV_per_atom": 0, "magnetic_order": "ferromagnetic"}, "run_times": {"this_property": ["Our DFT code, r²SCAN single point with Bader charges (8 atoms, 864 k-points, spin-polarised): 39 s on 16 vCPUs (AMD EPYC)."]}}